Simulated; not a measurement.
{"series": "on amorphous SiO₂ with 4.1 OH per nm²: a precursor of Si binds at O–H and loses NEt₂ as HNEt₂", "what_changes": "the rest of the precursor", "about": "These values are gathered from the members' own records, and the series may have further members that aren't given here. A pair of members is compared in the methods that have both. The methods disagree on it if two put it in opposite orders, each by more than any stated margin, and it's otherwise too close to tell if one is within that margin. Signs are counted likewise. A percentage is null where the mean size is within the margin. Agreement between methods doesn't show that they're right.", "quantities": [{"quantity": "the barrier from the lowest earlier minimum on the surface to the saddle, in eV", "methods_and_checks": [{"for": ["SiH₂(NEt₂)₂"], "about": "Plane-wave PAW DFT on slabs in the DFT code, with no zero-point terms. A learned potential proposed the structures, r²SCAN+rVV10 converged them, and any other method is a single point on those. This sort of step missed our check against measurements. Against 4 measured apparent activation energies, of silanes with silica's OH and of water with Al–CH₃, with zero-point terms added, r²SCAN+rVV10 was off by 0.27 eV on average (31% of their mean size), and too low in 2. On the same structures the error was 0.26 eV (30%) in HSE06-D3(BJ), 0.28 eV (33%) in rev-vdW-DF2, 0.48 eV (56%) in RPBE. Of 5 differences over 0.3 eV between those cases, r²SCAN+rVV10 had the right sign in 3, and was off by 0.45 eV (55%) on average. One reference was measured in supercritical CO₂, and one is our slope through two measured rates. No barrier of a metal precursor, or on a nitride, was checked. As a rough test of energies, one molecule's ligand exchanges in r²SCAN+rVV10 released this share of a whole cycle's measured heat, which includes the film's condensation: 72% for Al₂O₃. RPBE has no dispersion term, so can put a state that dispersion binds, as it does a large adsorbed molecule, far too high. The methods' agreement is therefore also counted without it."}, {"for": ["SiH₃(NEt₂)", "SiMe₃(NEt₂)"], "about": "Plane-wave PAW DFT on slabs in the DFT code, with no zero-point terms. A learned potential proposed the structures, r²SCAN+rVV10 converged them, and any other method is a single point on those. This sort of step missed our check against measurements. Against 4 measured apparent activation energies, of silanes with silica's OH and of water with Al–CH₃, with zero-point terms added, r²SCAN+rVV10 was off by 0.27 eV on average (31% of their mean size), and too low in 2. On the same structures the error was 0.26 eV (30%) in HSE06-D3(BJ), 0.28 eV (33%) in rev-vdW-DF2, 0.48 eV (56%) in RPBE. Of 5 differences over 0.3 eV between those cases, r²SCAN+rVV10 had the right sign in 3, and was off by 0.45 eV (55%) on average. One reference was measured in supercritical CO₂, and one is our slope through two measured rates. No barrier of a metal precursor, or on a nitride, was checked. As a rough test of energies, one molecule's ligand exchanges in r²SCAN+rVV10 released this share of a whole cycle's measured heat, which includes the film's condensation: 72% for Al₂O₃. RPBE has no dispersion term, so can put a state that dispersion binds, as it does a large adsorbed molecule, far too high. The methods' agreement is therefore also counted without it. A value “on a cluster” is a hybrid's on the slab, corrected to the named method on a cluster that is cut from it, and so isn't independent of that hybrid's."}], "members": [{"member": "SiH₂(NEt₂)₂", "note": "Its own record lists a doubt. It lies at whichever site of one amorphous patch its own search chose, so a difference from another member can be that of their sites.", "r²SCAN+rVV10": 0.17, "HSE06-D3(BJ)": 0.27, "rev-vdW-DF2": 0.19, "RPBE": 0.3, "ωB97M-V": 0.22}, {"member": "SiH₃(NEt₂)", "note": "It lies at whichever site of one amorphous patch its own search chose, so a difference from another member can be that of their sites.", "r²SCAN+rVV10": 0.22, "CCSD(T) on a cluster": 0.19, "HSE06-D3(BJ)": 0.23, "rev-vdW-DF2": 0.37, "RPBE": 0.6, "ωB97M-V": 0.14}, {"member": "SiMe₃(NEt₂)", "note": "Only a later part of the step has a saddle."}], "agreement": {"margin": 0.03, "all methods but RPBE and CCSD(T) on a cluster": {"on_each_member's_sign": {"agree": 2, "disagree": 0}, "on_each_pair's_order": {"agree": 0, "disagree": 1}}, "all methods": {"on_each_member's_sign": {"agree": 2, "disagree": 0}, "on_each_pair's_order": {"agree": 0, "disagree": 1}}, "HSE06-D3(BJ) against r²SCAN+rVV10": {"on_each_member's_sign": {"agree": 2, "disagree": 0}, "on_each_pair's_order": {"agree": 0, "disagree": 1}, "mean_difference": 0.055, "mean_absolute_difference_as_percent_of_the_mean_size": 28.2, "mean_absolute_difference_in_changes_between_members_as_percent_of_their_mean_size": 180.0}, "rev-vdW-DF2 against r²SCAN+rVV10": {"on_each_member's_sign": {"agree": 2, "disagree": 0}, "on_each_pair's_order": {"agree": 1, "disagree": 0}, "mean_difference": 0.085, "mean_absolute_difference_as_percent_of_the_mean_size": 43.6, "mean_absolute_difference_in_changes_between_members_as_percent_of_their_mean_size": 260.0}, "ωB97M-V against r²SCAN+rVV10": {"on_each_member's_sign": {"agree": 2, "disagree": 0}, "on_each_pair's_order": {"agree": 0, "disagree": 1}, "mean_difference": -0.015, "mean_absolute_difference_as_percent_of_the_mean_size": 33.3, "mean_absolute_difference_in_changes_between_members_as_percent_of_their_mean_size": 260.0}, "RPBE against r²SCAN+rVV10": {"on_each_member's_sign": {"agree": 2, "disagree": 0}, "on_each_pair's_order": {"agree": 1, "disagree": 0}, "mean_difference": 0.255, "mean_absolute_difference_as_percent_of_the_mean_size": 130.8, "mean_absolute_difference_in_changes_between_members_as_percent_of_their_mean_size": 500.0}}}, {"quantity": "the largest rise on the whole way from the reactants to the products, any desorption included, in eV", "methods_and_checks": [{"for": ["SiH₂(NEt₂)₂"], "about": "Plane-wave PAW DFT on slabs in the DFT code, with no zero-point terms. A learned potential proposed the structures, r²SCAN+rVV10 converged them, and any other method is a single point on those. This sort of step missed our check against measurements. Against 4 measured apparent activation energies, of silanes with silica's OH and of water with Al–CH₃, with zero-point terms added, r²SCAN+rVV10 was off by 0.27 eV on average (31% of their mean size), and too low in 2. On the same structures the error was 0.26 eV (30%) in HSE06-D3(BJ), 0.28 eV (33%) in rev-vdW-DF2, 0.48 eV (56%) in RPBE. Of 5 differences over 0.3 eV between those cases, r²SCAN+rVV10 had the right sign in 3, and was off by 0.45 eV (55%) on average. One reference was measured in supercritical CO₂, and one is our slope through two measured rates. No barrier of a metal precursor, or on a nitride, was checked. As a rough test of energies, one molecule's ligand exchanges in r²SCAN+rVV10 released this share of a whole cycle's measured heat, which includes the film's condensation: 72% for Al₂O₃. RPBE has no dispersion term, so can put a state that dispersion binds, as it does a large adsorbed molecule, far too high. The methods' agreement is therefore also counted without it."}, {"for": ["SiH₃(NEt₂)", "SiMe₃(NEt₂)"], "about": "Plane-wave PAW DFT on slabs in the DFT code, with no zero-point terms. A learned potential proposed the structures, r²SCAN+rVV10 converged them, and any other method is a single point on those. This sort of step missed our check against measurements. Against 4 measured apparent activation energies, of silanes with silica's OH and of water with Al–CH₃, with zero-point terms added, r²SCAN+rVV10 was off by 0.27 eV on average (31% of their mean size), and too low in 2. On the same structures the error was 0.26 eV (30%) in HSE06-D3(BJ), 0.28 eV (33%) in rev-vdW-DF2, 0.48 eV (56%) in RPBE. Of 5 differences over 0.3 eV between those cases, r²SCAN+rVV10 had the right sign in 3, and was off by 0.45 eV (55%) on average. One reference was measured in supercritical CO₂, and one is our slope through two measured rates. No barrier of a metal precursor, or on a nitride, was checked. As a rough test of energies, one molecule's ligand exchanges in r²SCAN+rVV10 released this share of a whole cycle's measured heat, which includes the film's condensation: 72% for Al₂O₃. RPBE has no dispersion term, so can put a state that dispersion binds, as it does a large adsorbed molecule, far too high. The methods' agreement is therefore also counted without it. A value “on a cluster” is a hybrid's on the slab, corrected to the named method on a cluster that is cut from it, and so isn't independent of that hybrid's."}], "members": [{"member": "SiH₂(NEt₂)₂", "note": "Its own record lists a doubt. It lies at whichever site of one amorphous patch its own search chose, so a difference from another member can be that of their sites.", "r²SCAN+rVV10": 0.17, "HSE06-D3(BJ)": 0.27, "rev-vdW-DF2": 0.19, "RPBE": 0.51, "ωB97M-V": 0.22}, {"member": "SiH₃(NEt₂)", "note": "It lies at whichever site of one amorphous patch its own search chose, so a difference from another member can be that of their sites.", "r²SCAN+rVV10": 0.56, "CCSD(T) on a cluster": 0.61, "HSE06-D3(BJ)": 0.62, "rev-vdW-DF2": 0.51, "RPBE": 0.61, "ωB97M-V": 0.64}, {"member": "SiMe₃(NEt₂)", "note": "Only a later part of the step has a saddle."}], "agreement": {"margin": 0.03, "all methods but RPBE and CCSD(T) on a cluster": {"on_each_member's_sign": {"agree": 2, "disagree": 0}, "on_each_pair's_order": {"agree": 1, "disagree": 0}}, "all methods": {"on_each_member's_sign": {"agree": 2, "disagree": 0}, "on_each_pair's_order": {"agree": 1, "disagree": 0}}, "HSE06-D3(BJ) against r²SCAN+rVV10": {"on_each_member's_sign": {"agree": 2, "disagree": 0}, "on_each_pair's_order": {"agree": 1, "disagree": 0}, "mean_difference": 0.08, "mean_absolute_difference_as_percent_of_the_mean_size": 21.9, "mean_absolute_difference_in_changes_between_members_as_percent_of_their_mean_size": 10.3}, "rev-vdW-DF2 against r²SCAN+rVV10": {"on_each_member's_sign": {"agree": 2, "disagree": 0}, "on_each_pair's_order": {"agree": 1, "disagree": 0}, "mean_difference": -0.015, "mean_absolute_difference_as_percent_of_the_mean_size": 9.6, "mean_absolute_difference_in_changes_between_members_as_percent_of_their_mean_size": 17.9}, "ωB97M-V against r²SCAN+rVV10": {"on_each_member's_sign": {"agree": 2, "disagree": 0}, "on_each_pair's_order": {"agree": 1, "disagree": 0}, "mean_difference": 0.065, "mean_absolute_difference_as_percent_of_the_mean_size": 17.8, "mean_absolute_difference_in_changes_between_members_as_percent_of_their_mean_size": 7.7}, "RPBE against r²SCAN+rVV10": {"on_each_member's_sign": {"agree": 2, "disagree": 0}, "on_each_pair's_order": {"agree": 1, "disagree": 0}, "mean_difference": 0.195, "mean_absolute_difference_as_percent_of_the_mean_size": 53.4, "mean_absolute_difference_in_changes_between_members_as_percent_of_their_mean_size": 74.4}}}, {"quantity": "the saddle's energy from the gas, in eV", "methods_and_checks": [{"for": ["SiH₂(NEt₂)₂"], "about": "Plane-wave PAW DFT on slabs in the DFT code, with no zero-point terms. A learned potential proposed the structures, r²SCAN+rVV10 converged them, and any other method is a single point on those. This sort of step missed our check against measurements. Against 4 measured apparent activation energies, of silanes with silica's OH and of water with Al–CH₃, with zero-point terms added, r²SCAN+rVV10 was off by 0.27 eV on average (31% of their mean size), and too low in 2. On the same structures the error was 0.26 eV (30%) in HSE06-D3(BJ), 0.28 eV (33%) in rev-vdW-DF2, 0.48 eV (56%) in RPBE. Of 5 differences over 0.3 eV between those cases, r²SCAN+rVV10 had the right sign in 3, and was off by 0.45 eV (55%) on average. One reference was measured in supercritical CO₂, and one is our slope through two measured rates. No barrier of a metal precursor, or on a nitride, was checked. As a rough test of energies, one molecule's ligand exchanges in r²SCAN+rVV10 released this share of a whole cycle's measured heat, which includes the film's condensation: 72% for Al₂O₃. RPBE has no dispersion term, so can put a state that dispersion binds, as it does a large adsorbed molecule, far too high. The methods' agreement is therefore also counted without it."}, {"for": ["SiH₃(NEt₂)", "SiMe₃(NEt₂)"], "about": "Plane-wave PAW DFT on slabs in the DFT code, with no zero-point terms. A learned potential proposed the structures, r²SCAN+rVV10 converged them, and any other method is a single point on those. This sort of step missed our check against measurements. Against 4 measured apparent activation energies, of silanes with silica's OH and of water with Al–CH₃, with zero-point terms added, r²SCAN+rVV10 was off by 0.27 eV on average (31% of their mean size), and too low in 2. On the same structures the error was 0.26 eV (30%) in HSE06-D3(BJ), 0.28 eV (33%) in rev-vdW-DF2, 0.48 eV (56%) in RPBE. Of 5 differences over 0.3 eV between those cases, r²SCAN+rVV10 had the right sign in 3, and was off by 0.45 eV (55%) on average. One reference was measured in supercritical CO₂, and one is our slope through two measured rates. No barrier of a metal precursor, or on a nitride, was checked. As a rough test of energies, one molecule's ligand exchanges in r²SCAN+rVV10 released this share of a whole cycle's measured heat, which includes the film's condensation: 72% for Al₂O₃. RPBE has no dispersion term, so can put a state that dispersion binds, as it does a large adsorbed molecule, far too high. The methods' agreement is therefore also counted without it. A value “on a cluster” is a hybrid's on the slab, corrected to the named method on a cluster that is cut from it, and so isn't independent of that hybrid's."}], "members": [{"member": "SiH₂(NEt₂)₂", "note": "Its own record lists a doubt. It lies at whichever site of one amorphous patch its own search chose, so a difference from another member can be that of their sites.", "r²SCAN+rVV10": -1.02, "HSE06-D3(BJ)": -1.0, "rev-vdW-DF2": -0.93, "RPBE": 0.51, "ωB97M-V": -0.97}, {"member": "SiH₃(NEt₂)", "note": "It lies at whichever site of one amorphous patch its own search chose, so a difference from another member can be that of their sites.", "r²SCAN+rVV10": -0.9, "CCSD(T) on a cluster": -0.9, "HSE06-D3(BJ)": -0.91, "rev-vdW-DF2": -0.78, "RPBE": 0.61, "ωB97M-V": -0.94}, {"member": "SiMe₃(NEt₂)", "note": "Only a later part of the step has a saddle."}], "agreement": {"margin": 0.03, "all methods but RPBE and CCSD(T) on a cluster": {"on_each_member's_sign": {"agree": 2, "disagree": 0}, "on_each_pair's_order": {"agree": 0, "disagree": 0, "too_close_to_tell": 1}}, "all methods": {"on_each_member's_sign": {"agree": 0, "disagree": 2}, "on_each_pair's_order": {"agree": 0, "disagree": 0, "too_close_to_tell": 1}}, "HSE06-D3(BJ) against r²SCAN+rVV10": {"on_each_member's_sign": {"agree": 2, "disagree": 0}, "on_each_pair's_order": {"agree": 1, "disagree": 0}, "mean_difference": 0.005, "mean_absolute_difference_as_percent_of_the_mean_size": 1.6, "mean_absolute_difference_in_changes_between_members_as_percent_of_their_mean_size": 25.0}, "rev-vdW-DF2 against r²SCAN+rVV10": {"on_each_member's_sign": {"agree": 2, "disagree": 0}, "on_each_pair's_order": {"agree": 1, "disagree": 0}, "mean_difference": 0.105, "mean_absolute_difference_as_percent_of_the_mean_size": 10.9, "mean_absolute_difference_in_changes_between_members_as_percent_of_their_mean_size": 25.0}, "ωB97M-V against r²SCAN+rVV10": {"on_each_member's_sign": {"agree": 2, "disagree": 0}, "on_each_pair's_order": {"agree": 0, "disagree": 0, "too_close_to_tell": 1}, "mean_difference": 0.005, "mean_absolute_difference_as_percent_of_the_mean_size": 4.7, "mean_absolute_difference_in_changes_between_members_as_percent_of_their_mean_size": 75.0}, "RPBE against r²SCAN+rVV10": {"on_each_member's_sign": {"agree": 0, "disagree": 2}, "on_each_pair's_order": {"agree": 1, "disagree": 0}, "mean_difference": 1.52, "mean_absolute_difference_as_percent_of_the_mean_size": 158.3, "mean_absolute_difference_in_changes_between_members_as_percent_of_their_mean_size": 16.7}}}, {"quantity": "the adsorption energy, in eV", "methods_and_checks": [{"for": ["SiH₂(NEt₂)₂"], "about": "Plane-wave PAW DFT on slabs in the DFT code, with no zero-point terms. A learned potential proposed the structures, r²SCAN+rVV10 converged them, and any other method is a single point on those. This sort of step missed our check against measurements. Against 4 measured apparent activation energies, of silanes with silica's OH and of water with Al–CH₃, with zero-point terms added, r²SCAN+rVV10 was off by 0.27 eV on average (31% of their mean size), and too low in 2. On the same structures the error was 0.26 eV (30%) in HSE06-D3(BJ), 0.28 eV (33%) in rev-vdW-DF2, 0.48 eV (56%) in RPBE. Of 5 differences over 0.3 eV between those cases, r²SCAN+rVV10 had the right sign in 3, and was off by 0.45 eV (55%) on average. One reference was measured in supercritical CO₂, and one is our slope through two measured rates. No barrier of a metal precursor, or on a nitride, was checked. As a rough test of energies, one molecule's ligand exchanges in r²SCAN+rVV10 released this share of a whole cycle's measured heat, which includes the film's condensation: 72% for Al₂O₃. RPBE has no dispersion term, so can put a state that dispersion binds, as it does a large adsorbed molecule, far too high. The methods' agreement is therefore also counted without it."}, {"for": ["SiH₃(NEt₂)", "SiMe₃(NEt₂)"], "about": "Plane-wave PAW DFT on slabs in the DFT code, with no zero-point terms. A learned potential proposed the structures, r²SCAN+rVV10 converged them, and any other method is a single point on those. This sort of step missed our check against measurements. Against 4 measured apparent activation energies, of silanes with silica's OH and of water with Al–CH₃, with zero-point terms added, r²SCAN+rVV10 was off by 0.27 eV on average (31% of their mean size), and too low in 2. On the same structures the error was 0.26 eV (30%) in HSE06-D3(BJ), 0.28 eV (33%) in rev-vdW-DF2, 0.48 eV (56%) in RPBE. Of 5 differences over 0.3 eV between those cases, r²SCAN+rVV10 had the right sign in 3, and was off by 0.45 eV (55%) on average. One reference was measured in supercritical CO₂, and one is our slope through two measured rates. No barrier of a metal precursor, or on a nitride, was checked. As a rough test of energies, one molecule's ligand exchanges in r²SCAN+rVV10 released this share of a whole cycle's measured heat, which includes the film's condensation: 72% for Al₂O₃. RPBE has no dispersion term, so can put a state that dispersion binds, as it does a large adsorbed molecule, far too high. The methods' agreement is therefore also counted without it. A value “on a cluster” is a hybrid's on the slab, corrected to the named method on a cluster that is cut from it, and so isn't independent of that hybrid's."}], "members": [{"member": "SiH₂(NEt₂)₂", "note": "Its own record lists a doubt. It lies at whichever site of one amorphous patch its own search chose, so a difference from another member can be that of their sites.", "r²SCAN+rVV10": -1.19, "HSE06-D3(BJ)": -1.27, "rev-vdW-DF2": -1.13, "RPBE": 0.21, "ωB97M-V": -1.19}, {"member": "SiH₃(NEt₂)", "note": "It lies at whichever site of one amorphous patch its own search chose, so a difference from another member can be that of their sites.", "r²SCAN+rVV10": -1.11, "CCSD(T) on a cluster": -1.1, "HSE06-D3(BJ)": -1.16, "rev-vdW-DF2": -1.1, "RPBE": 0.01, "ωB97M-V": -1.09}, {"member": "SiMe₃(NEt₂)", "note": "Its own record lists a doubt. Its path starts with one bond already parted, for which no saddle was located. Its barrier is out of a deeper well, in which a bond has already changed. It lies at whichever site of one amorphous patch its own search chose, so a difference from another member can be that of their sites.", "r²SCAN+rVV10": -1.04, "CCSD(T) on a cluster": -1.03, "HSE06-D3(BJ)": -1.1, "rev-vdW-DF2": -0.97, "RPBE": 0.11, "ωB97M-V": -1.02}], "agreement": {"margin": 0.03, "all methods but RPBE and CCSD(T) on a cluster": {"on_each_member's_sign": {"agree": 3, "disagree": 0}, "on_each_pair's_order": {"agree": 2, "disagree": 0, "too_close_to_tell": 1}}, "all methods": {"on_each_member's_sign": {"agree": 0, "disagree": 2, "too_close_to_tell": 1}, "on_each_pair's_order": {"agree": 1, "disagree": 2}}, "HSE06-D3(BJ) against r²SCAN+rVV10": {"on_each_member's_sign": {"agree": 3, "disagree": 0}, "on_each_pair's_order": {"agree": 3, "disagree": 0}, "mean_difference": -0.0633, "mean_absolute_difference_as_percent_of_the_mean_size": 5.7, "mean_absolute_difference_in_changes_between_members_as_percent_of_their_mean_size": 20.0}, "rev-vdW-DF2 against r²SCAN+rVV10": {"on_each_member's_sign": {"agree": 3, "disagree": 0}, "on_each_pair's_order": {"agree": 2, "disagree": 0, "too_close_to_tell": 1}, "mean_difference": 0.0467, "mean_absolute_difference_as_percent_of_the_mean_size": 4.2, "mean_absolute_difference_in_changes_between_members_as_percent_of_their_mean_size": 40.0}, "ωB97M-V against r²SCAN+rVV10": {"on_each_member's_sign": {"agree": 3, "disagree": 0}, "on_each_pair's_order": {"agree": 3, "disagree": 0}, "mean_difference": 0.0133, "mean_absolute_difference_as_percent_of_the_mean_size": 1.2, "mean_absolute_difference_in_changes_between_members_as_percent_of_their_mean_size": 13.3}, "RPBE against r²SCAN+rVV10": {"on_each_member's_sign": {"agree": 0, "disagree": 2, "too_close_to_tell": 1}, "on_each_pair's_order": {"agree": 1, "disagree": 2}, "mean_difference": 1.22, "mean_absolute_difference_as_percent_of_the_mean_size": 109.9, "mean_absolute_difference_in_changes_between_members_as_percent_of_their_mean_size": 186.7}, "CCSD(T) on a cluster against r²SCAN+rVV10": {"on_each_member's_sign": {"agree": 2, "disagree": 0}, "on_each_pair's_order": {"agree": 1, "disagree": 0}, "mean_difference": 0.01, "mean_absolute_difference_as_percent_of_the_mean_size": 0.9, "mean_absolute_difference_in_changes_between_members_as_percent_of_their_mean_size": 0.0}}}, {"quantity": "the reaction energy, in eV", "methods_and_checks": [{"for": ["SiH₂(NEt₂)₂"], "about": "Plane-wave PAW DFT on slabs in the DFT code, with no zero-point terms. A learned potential proposed the structures, r²SCAN+rVV10 converged them, and any other method is a single point on those. This sort of step missed our check against measurements. Against 4 measured apparent activation energies, of silanes with silica's OH and of water with Al–CH₃, with zero-point terms added, r²SCAN+rVV10 was off by 0.27 eV on average (31% of their mean size), and too low in 2. On the same structures the error was 0.26 eV (30%) in HSE06-D3(BJ), 0.28 eV (33%) in rev-vdW-DF2, 0.48 eV (56%) in RPBE. Of 5 differences over 0.3 eV between those cases, r²SCAN+rVV10 had the right sign in 3, and was off by 0.45 eV (55%) on average. One reference was measured in supercritical CO₂, and one is our slope through two measured rates. No barrier of a metal precursor, or on a nitride, was checked. As a rough test of energies, one molecule's ligand exchanges in r²SCAN+rVV10 released this share of a whole cycle's measured heat, which includes the film's condensation: 72% for Al₂O₃. RPBE has no dispersion term, so can put a state that dispersion binds, as it does a large adsorbed molecule, far too high. The methods' agreement is therefore also counted without it."}, {"for": ["SiH₃(NEt₂)", "SiMe₃(NEt₂)"], "about": "Plane-wave PAW DFT on slabs in the DFT code, with no zero-point terms. A learned potential proposed the structures, r²SCAN+rVV10 converged them, and any other method is a single point on those. This sort of step missed our check against measurements. Against 4 measured apparent activation energies, of silanes with silica's OH and of water with Al–CH₃, with zero-point terms added, r²SCAN+rVV10 was off by 0.27 eV on average (31% of their mean size), and too low in 2. On the same structures the error was 0.26 eV (30%) in HSE06-D3(BJ), 0.28 eV (33%) in rev-vdW-DF2, 0.48 eV (56%) in RPBE. Of 5 differences over 0.3 eV between those cases, r²SCAN+rVV10 had the right sign in 3, and was off by 0.45 eV (55%) on average. One reference was measured in supercritical CO₂, and one is our slope through two measured rates. No barrier of a metal precursor, or on a nitride, was checked. As a rough test of energies, one molecule's ligand exchanges in r²SCAN+rVV10 released this share of a whole cycle's measured heat, which includes the film's condensation: 72% for Al₂O₃. RPBE has no dispersion term, so can put a state that dispersion binds, as it does a large adsorbed molecule, far too high. The methods' agreement is therefore also counted without it. A value “on a cluster” is a hybrid's on the slab, corrected to the named method on a cluster that is cut from it, and so isn't independent of that hybrid's."}], "members": [{"member": "SiH₂(NEt₂)₂", "note": "Its own record lists a doubt. It lies at whichever site of one amorphous patch its own search chose, so a difference from another member can be that of their sites.", "r²SCAN+rVV10": -1.38, "HSE06-D3(BJ)": -1.4, "rev-vdW-DF2": -1.3, "RPBE": -0.69, "ωB97M-V": -1.33}, {"member": "SiH₃(NEt₂)", "note": "It lies at whichever site of one amorphous patch its own search chose, so a difference from another member can be that of their sites.", "r²SCAN+rVV10": -0.8, "HSE06-D3(BJ)": -0.84, "rev-vdW-DF2": -0.76, "RPBE": -0.65, "ωB97M-V": -0.8}, {"member": "SiMe₃(NEt₂)", "note": "Its own record lists a doubt. In RPBE another of its products lies lower. Its barrier is out of a deeper well, in which a bond has already changed. It lies at whichever site of one amorphous patch its own search chose, so a difference from another member can be that of their sites.", "r²SCAN+rVV10": -1.09, "HSE06-D3(BJ)": -1.13, "rev-vdW-DF2": -1.0, "RPBE": -0.72, "ωB97M-V": -1.06}], "agreement": {"margin": 0.03, "all methods but RPBE": {"on_each_member's_sign": {"agree": 3, "disagree": 0}, "on_each_pair's_order": {"agree": 3, "disagree": 0}}, "all methods": {"on_each_member's_sign": {"agree": 3, "disagree": 0}, "on_each_pair's_order": {"agree": 2, "disagree": 0, "too_close_to_tell": 1}}, "HSE06-D3(BJ) against r²SCAN+rVV10": {"on_each_member's_sign": {"agree": 3, "disagree": 0}, "on_each_pair's_order": {"agree": 3, "disagree": 0}, "mean_difference": -0.0333, "mean_absolute_difference_as_percent_of_the_mean_size": 3.1, "mean_absolute_difference_in_changes_between_members_as_percent_of_their_mean_size": 3.4}, "rev-vdW-DF2 against r²SCAN+rVV10": {"on_each_member's_sign": {"agree": 3, "disagree": 0}, "on_each_pair's_order": {"agree": 3, "disagree": 0}, "mean_difference": 0.07, "mean_absolute_difference_as_percent_of_the_mean_size": 6.4, "mean_absolute_difference_in_changes_between_members_as_percent_of_their_mean_size": 8.6}, "ωB97M-V against r²SCAN+rVV10": {"on_each_member's_sign": {"agree": 3, "disagree": 0}, "on_each_pair's_order": {"agree": 3, "disagree": 0}, "mean_difference": 0.0267, "mean_absolute_difference_as_percent_of_the_mean_size": 2.4, "mean_absolute_difference_in_changes_between_members_as_percent_of_their_mean_size": 8.6}, "RPBE against r²SCAN+rVV10": {"on_each_member's_sign": {"agree": 3, "disagree": 0}, "on_each_pair's_order": {"agree": 2, "disagree": 0, "too_close_to_tell": 1}, "mean_difference": 0.403, "mean_absolute_difference_as_percent_of_the_mean_size": 37.0, "mean_absolute_difference_in_changes_between_members_as_percent_of_their_mean_size": 93.1}}}]}